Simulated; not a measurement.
{"formula": "Ba2MgTaO6", "space_group": "Fm-3m", "property": "band gap", "method": {"name": "HSE06, without phonons or spin–orbit coupling", "program": "dft", "known_error": "In our tests HSE06 and r²SCAN disagreed on which magnets are half-metals, as on Co₂MnSi and Co₂FeSi, and we have no test of one spin's gap against measurement."}, "notes": ["HSE06 exaggerates a metal's splitting of the spins, and can make a half-metal of one that really has no such gap, or no moments.", "The calculation keeps the crystal's symmetry, so it could miss a gap that needs orbitals or charges to order, or atoms to pair.", "The remaining notes are on the crystal's structure and ground state.", "r²SCAN can give a metal moments that are too large, or that the real one lacks, and can choose the wrong order."], "caution": "The crystal's structure or ground state is in some doubt; see the notes after the results.", "structure": {"cell": {"a": 8.199}, "sites": [["Ba", "8c", 0.25, 0.25, 0.25], ["Mg", "4a", 0, 0, 0], ["Ta", "4b", 0.5, 0.5, 0.5], ["O", "24e", 0.2572, 0, 0]], "relaxed_in": "r²SCAN", "starting_structure": "a calculated one from the Alexandria database"}, "values": {"band_gap_eV": 0.0, "gap_of_one_spin_eV": 6.17, "sizes_of_the_largest_moments_within_atomic_spheres_μB": {"O": 0.18}}, "ground_state": {"method": "r²SCAN", "program": "dft", "energy_above_hull_meV_per_atom": 77, "band_gap_eV": 0.0, "band_gap_with_spin_orbit_eV": 0.0, "magnetic_order": "ferromagnetic"}, "notes_on_the_results": {"notes": ["It is a half-metal in HSE06: the majority spin has a gap of 6.17 eV, with the Fermi level about 0.6 eV above the gap's lower edge.", "In r²SCAN it is a half-metal too.", "The remaining notes are on the crystal's structure and ground state.", "The crystal's carriers and moments are those of holes in its anions' p bands. A functional without exact exchange spreads such holes too far, and so can a hybrid on the same symmetric structure. A real crystal would probably trap them, on single anions or in bonds between two, and not be a magnetic metal."]}, "run_times": {"this_property": ["HSE06 single point with band energies (10 atoms, 5×5×5 k-mesh, bands at 5 k-points, spin-polarised): 27 s on 16 vCPUs (AMD EPYC).", "PBEsol+U single point (10 atoms, 16 k-points, spin-polarised): 5 s on 4 vCPUs (AMD EPYC).", "HSE06 single point (10 atoms, 5×5×5 k-mesh, spin-polarised): 18 s on 16 vCPUs (AMD EPYC).", "Together these used 12 vCPU-minutes."]}}